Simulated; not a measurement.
{"formula": "Rb3ScCl6", "space_group": "Fm-3m", "property": "large polarons", "method": {"name": "r²SCAN+rVV10, by Fröhlich's model and Feynman's solution of it, from the band masses, the Born charges and the vibrations at Γ, with the response to a field in r²SCAN", "program": "dft", "known_error": "In our tests on six simple semiconductors and halides, the electrons' coupling lay within 20% of the value that follows from measurements in five (listed by Devreese, arXiv:cond-mat/0004497) and was half of it in CuCl (whose measured phonon we took from memory), and holes, edges of d or f bands and compounds of Pb, Bi or Po weren't tested."}, "notes": ["Masses are in electron masses, at the polar phonons' energy from each band edge, and α is the Fröhlich coupling. The model leaves out short-range forces, which can trap a carrier whatever its α.", "The remaining notes are on the crystal's structure and ground state.", "A real form can lie above another if it is made at high pressure or temperature. DFT can also misrank two forms, as r²SCAN puts rutile above anatase, and hcp Co above bcc.", "The gap of a halide in r²SCAN+rVV10 is typically 25 to 35% too narrow, by our tests."], "caution": "Some of these results are doubtful; see the notes after them.", "values": {"electron_frohlich_coupling": null, "electron_polaron_binding_meV": null, "electron_polaron_mass_m_e": null, "hole_frohlich_coupling": null, "hole_polaron_binding_meV": null, "hole_polaron_mass_m_e": null, "mean_longitudinal_polar_phonon_meV": null}, "structure": {"cell": {"a": 10.97}, "sites": [["Rb", "4a", 0, 0, 0], ["Rb", "8c", 0.25, 0.25, 0.25], ["Sc", "4b", 0.5, 0.5, 0.5], ["Cl", "24e", 0.2748, 0, 0]], "relaxed_in": "r²SCAN+rVV10", "starting_structure": "a measured one from the Crystallography Open Database"}, "ground_state": {"method": "r²SCAN+rVV10", "program": "dft", "energy_above_hull_meV_per_atom": 77, "magnetic_order": "none"}, "notes_on_the_results": {"notes": ["A vibration at Γ is imaginary, at 61i cm⁻¹, so the crystal would distort. That vibration's kinetic energy is 100% Cl.", "ε∞ is 2.50. What follows is for the undistorted crystal, and leaves out any vibration that stays imaginary with the long wave's own field. By the others, 1/ε∞ − 1/ε₀, as a mean over directions, is 0.437, which is over 1/ε∞, as it can be only in an unstable crystal. The longitudinal polar modes that screen most lie between 6 and 45 meV. One mean stands for them only roughly. Of all this, only ε∞ counts as a value.", "Electrons, at X: the conductivity mass is 2.5, and α uses ⟨√m⟩² = 3.1. Summed over the polar modes, α is 29.02, and with a mean phonon of 11 meV the length √(ħ/2mω) is 10.4 Å. The polaron is bound by 1050 meV, and its mass is 110000. With the band's anisotropy, the coupling is taken to add to the polaron's mass as α = 39.28 would in a round band. By direction and band, the masses run from about 1.6 to 24 or more, so one mass stands for them only roughly. The polaron's binding and mass are unsure, since so strongly coupled a carrier may well trap itself and hop, which a large polaron's model doesn't describe. None of these numbers for the electrons counts as a value, since the crystal would distort.", "Holes, at Γ: the conductivity mass is 3.0, and α uses ⟨√m⟩² = 3.5, over 3 bands. Summed over the polar modes, α is 30.61, and with a mean phonon of 11 meV the length √(ħ/2mω) is 9.8 Å. The polaron is bound by 1160 meV, and its mass is 69000. The bands' mixing, which is left out, would make the polaron heavier. By direction and band, the masses run from about 1.7 to 33 or more, so one mass stands for them only roughly. The polaron's binding and mass are unsure, since so strongly coupled a carrier may well trap itself and hop, which a large polaron's model doesn't describe. None of these numbers for the holes counts as a value, since the crystal would distort.", "The remaining notes are on the crystal's structure and ground state.", "Its volume ends 8% larger than in the measured structure from which it began, which is beyond the usual error.", "The crystal lies 77 meV per atom above another structure of this formula, one built by analogy with a form of K₃ScCl₆, in space group P2_1/c."]}, "run_times": {"this_property": ["r²SCAN+rVV10 finite-difference Γ-point phonons with their ground state (10 atoms, 3×3×3 k-mesh): 16 s on 16 vCPUs (Intel Xeon).", "r²SCAN DFPT permittivity and Born charges with their ground state (10 atoms, 3×3×3 k-mesh, further k-points of its own for the field's response): 21 s on 4 vCPUs (AMD EPYC).", "r²SCAN+rVV10 single point with band energies, 2 runs (10 atoms, 3×3×3 k-mesh): 5 s (bands at 49 k-points) and 8 s (bands at 56 k-points) on 16 vCPUs (Intel Xeon).", "Together these used 9.1 vCPU-minutes."]}}